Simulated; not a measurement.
{"formula": "Hf5ZrRu6", "space_group": "Cmmm", "property": "Bader charges", "method": {"name": "r²SCAN, with Bader's analysis of the density", "program": "our DFT code", "known_error": "In our tests on over 100 crystals, our DFT code's and VASP's mean charges of an element differed by 0.01 e in the median, and by about 0.3 e at most, in perchlorates, where our DFT code's match a calculation with all the electrons."}, "notes": ["A Bader charge is not an oxidation state: in a salt it's usually smaller, and in an alloy it also counts how the atoms share the space.", "Our own script averages the atoms' charges, and gives any maximum of the density on a bond between two like atoms of a non-metal or metalloid to those atoms.", "Electrons between the atoms, as in an electride, count as an atom's unless the density has a maximum there.", "The values leave out spin–orbit coupling."], "structure": {"cell": {"a": 4.575, "b": 13.727, "c": 6.468}, "sites": [["Hf", "2a", 0, 0, 0], ["Hf", "4i", 0, 0.3333, 0], ["Hf", "4j", 0, 0.3328, 0.5], ["Zr", "2d", 0, 0, 0.5], ["Ru", "4l", 0, 0.5, 0.2489], ["Ru", "8n", 0, 0.1671, 0.2494]], "relaxed_in": "r²SCAN", "starting_structure": "a calculated one from the Alexandria database"}, "values": {"mean_charges_e": {"Hf": 1.57, "Zr": 1.58, "Ru": -1.58}, "mean_basin_volumes_Å3": {"Hf": 12.9, "Zr": 12.7, "Ru": 21.0}}, "ground_state": {"method": "r²SCAN", "program": "our DFT code", "energy_above_hull_meV_per_atom": 0, "magnetic_order": "none"}, "run_times": {"this_property": ["Our DFT code, r²SCAN single point with Bader charges (12 atoms, 432 k-points): 69 s on 4 vCPUs (Intel Xeon)."]}}